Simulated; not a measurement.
{"formula": "Al2GeSe", "space_group": "I-42d", "property": "refractive index and optical absorption", "method": {"name": "r²SCAN by independent particles, moved to HSE06's gap, without excitons, local fields, phonons or spin–orbit coupling", "program": "dft", "known_error": "In our tests on 54 crystals with direct gaps over 1.2 eV, it missed the refractive index measured below the gap by 3% on average, while Abbe numbers were about a quarter too high, and absorption near the edge was often only half the measured."}, "notes": ["The onsets share the error of HSE06's gap. In our tests on 150 semiconductors to which it gave 1 to 4 eV, HSE06 missed the measured gap by 0.3 eV on average, and was up to about 1 eV too narrow in ionic ones.", "The remaining notes are on the crystal's structure and ground state.", "The gap in r²SCAN is typically 20 to 30% too narrow, by our tests."], "caution": "Some of these results are doubtful; see the notes after them.", "values": {"refractive_index_at_long_wavelengths": 2.99, "electronic_permittivity": 8.96, "refractive_index_at_589_nm": 3.45, "refractive_index_at_589_nm_by_polarisation": {"across c": 3.42, "along c": 3.52}, "birefringence_at_long_wavelengths": 0.045, "birefringence_at_589_nm": 0.106, "abbe_number": null, "onset_of_direct_absorption_at_1_per_μm_eV": 2.38, "onset_above_band_gap_eV": 0.57, "onset_of_direct_absorption_at_10_per_μm_eV": 2.69, "direct_absorption_at_589_nm_per_μm": 0.042, "efficiency_of_an_ideal_solar_cell_0.5_μm_thick_by_direct_absorption_percent": 11.2}, "structure": {"cell": {"a": 5.723, "c": 11.576}, "sites": [["Al", "8d", 0.2316, 0.25, 0.125], ["Ge", "4a", 0, 0, 0], ["Se", "4b", 0, 0, 0.5]], "relaxed_in": "r²SCAN", "starting_structure": "a calculated one from the Alexandria database"}, "ground_state": {"method": "r²SCAN", "program": "dft", "energy_above_hull_meV_per_atom": 13, "magnetic_order": "none"}, "notes_on_the_results": {"notes": ["Every transition is moved up by 0.27 eV, which makes the least direct gap 2.00 eV, as in HSE06. The band gap in HSE06 is 1.81 eV, and without phonons nothing is absorbed between the two.", "The transition across r²SCAN's least direct gap, at Γ, is weak: its Kane energy 2|p|²/m is 0.08 eV, as a mean over polarisations (0.12 across c and 0.00 along c). That is summed over the 3 transitions within about 0.03 eV of the lowest. The first transition at that point whose mean Kane energy is 1 eV or more lies 0.35 eV higher.", "Direct absorption that is under 1 per μm, but can still matter in a thick piece, begins at the least direct gap of 2.00 eV.", "The polarisations' onsets lie close together: their spread, from where one reaches 1 per μm to where all do, is 0.04 eV.", "Up to 9 eV, the mean ε₂, smoothed, has a peak of 17 at 4.2 eV.", "Light of 589 nm lies above the direct gap, so the index there is the real part of a complex one, which we haven't tested and which can change fast with the wavelength. The mean index rises by 0.6111 from 656 to 486 nm, for an Abbe number of 4.0, which doesn't count, since the crystal absorbs at or near those wavelengths.", "Sunlight (AM1.5G) offers 19.4 mA/cm² above the band gap of 1.81 eV, of which a film 500 nm thick on a mirror, with no reflection at its front, absorbs 8.2. With only the radiative loss of a perfect absorber with that gap, a film's efficiency would be 11.2%."]}, "run_times": {"this_property": ["HSE06 single point with band energies (8 atoms, 75 k-points, bands at 6 k-points): 92 s on 16 vCPUs (Intel Xeon).", "r²SCAN single point with independent-particle optics, 2 runs (8 atoms, 5×5×5 k-mesh): 6 s (1 k-point for the optics, 15 empty bands) and 2.3 min (36 empty bands) on 4 vCPUs.", "Together these used 34 vCPU-minutes."]}}